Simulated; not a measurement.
{"formula": "Sc2Zr3C4", "space_group": "C2/m", "property": "phonon-limited electrical resistivity", "method": {"name": "An attempt at harmonic phonons and their coupling to the electrons by linear response in r²SCAN, without spin–orbit coupling, and then at the Boltzmann equation, whose result our own script scales to the converged plasma energy", "program": "dft", "known_error": "In our tests it gave 0.35 to 1.6 times the measured resistivities of 37 compounds, and typically 0.85 times."}, "notes": ["The DFT code relaxed the crystal again in r²SCAN, where its volume is the same. Linear response gave its harmonic phonons and their coupling to the electrons, on a mesh that stands for a supercell 11 Å wide. The electrons' smearing of 0.4 eV, with which the phonons were calculated, can hide a weak charge-density wave. For the sums over the Fermi surface, the phonons and their coupling were interpolated onto a much denser mesh."], "caution": "Some of these results are doubtful; see the notes after them.", "values": {"resistivity_300K_microohm_cm": null}, "structure": {"cell": {"a": 11.087, "b": 3.333, "c": 8.25, "beta": 120.56}, "sites": [["Sc", "4i", 0.3881, 0, 0.6112], ["Zr", "2a", 0, 0, 0], ["Zr", "4i", 0.2039, 0, 0.8094], ["C", "4i", 0.2059, 0, 0.301], ["C", "4i", 0.3988, 0, 0.0995]], "relaxed_in": "r²SCAN", "starting_structure": "a calculated one from the Alexandria database"}, "ground_state": {"method": "r²SCAN", "program": "dft", "energy_above_hull_meV_per_atom": 16, "magnetic_order": "ferromagnetic", "kind_of_order_is_decided_in_this_method": false}, "notes_on_the_results": {"notes": ["No value is given. The ground state has moments, which a run in PBEsol didn't keep, and this calculation is of the crystal without them.", "The run's numbers follow all the same. They may be far off.", "By the Boltzmann equation, phonons give a perfect crystal 62.0 μΩ cm at 300 K, as the inverse of its mean conductivity. Its principal values are 48.6 along b, 51.8 at 42° to a and 117 at 11° to c.", "Carriers, in r²SCAN: a plasma energy of 2.22 eV, 0.46 states per eV per atom at the Fermi level, and a root mean square speed of 0.25 × 10⁶ m/s. The plasma energy is a root mean square over directions. Its principal values are 1.59 at 15° to c, 2.43 at 45° to a and 2.52 along b. The density of states is averaged over much less than 0.1 eV, and a mean over that range differs from it.", "Scattering: λ = 0.31, and λ_tr = 0.35 with each collision counted by how much it turns the current. Half of λ_tr comes from phonons under 38.8 meV. The lifetime, by Drude's formula, is 16.0 fs.", "In μΩ cm, the resistivity is 1207 λ_tr over the square of the plasma energy in eV, times 0.80 for how fully 300 K excites the phonons, and times 0.92 for the rest: the current favours the states that scatter least, and the bands change within kT of the Fermi level. With only the temperature and the phonons' excitation changed, as in Ziman's formula, it rises by 0.471% per K at 300 K, and falls to 3.89 μΩ cm at 77 K, where that formula errs high. Half of the resistivity at 77 K comes from phonons under 21.7 meV.", "The mean free path, weighted by the current, is 6.12 nm. A square wire 8 nm wide along b, the best of three directions at right angles, would have 72.7 μΩ cm, if its walls scatter every electron diffusely. Wires in other directions may differ: in our two tests on cubic metals, they gave up to 7% more in NiAl, and about twice as much in ReO₃.", "By Drude's formula, the resistivity is scaled from the plasma energy on the Fermi surface's mesh to the converged one. The mean free path isn't scaled, and its change with the mesh isn't given. With an eighth of the points on the mesh for the Fermi surface, the resistivity comes out 1% lower, and the wire's differs by 1%. The density of states on the mesh for the Fermi surface is 4% below the converged one, so λ is probably about as much too low. The figure that is given for the states at the Fermi level is the converged one, and not the mesh's. The phonons' own mesh wasn't refined. At q = (0, 0, 0.5), q = (0.5, 0.5, 0), q = (0.5, 0.5, −0.5) and q = (1, 0, 0) in the reciprocal axes of the cell that is given, where a distortion would double the primitive cell, the phonons are merely interpolated, so an instability there could be missed.", "The remaining notes are on the crystal's structure and ground state.", "The magnetic order is undecided, since no order with opposed spins was tried. DFT often gives a metal weak moments that the real one lacks, so this one's may not be real."]}, "run_times": {"this_property": ["r²SCAN single point, 2 runs (9 atoms): 4 s (81 k-points) and 31 s (735 k-points) on 4 vCPUs.", "r²SCAN relaxation (9 atoms, 300 k-points, 5 steps): 15 s on 4 vCPUs (AMD EPYC).", "r²SCAN DFPT electron–phonon coupling with its ground state, Boltzmann resistivity and Eliashberg equations (9 atoms, 270 k-points, 10-point q-mesh, 5,120-point fine k- and q-mesh): 2.1 h on 60 vCPUs (Intel Xeon).", "Together these used 125 vCPU-hours."]}}